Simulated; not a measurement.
{"formula": "ZnSiP2", "space_group": "I-42d", "property": "Seebeck coefficient against doping and temperature", "of": {"carriers": "holes"}, "method": {"name": "Boltzmann equation at a constant relaxation time, on r²SCAN's bands with spin–orbit coupling", "program": "The DFT code and BoltzTraP2 26.3.1", "known_error": "In our only tests with gaps over 1 eV in r²SCAN, on three oxides and TiCoSb, whose gaps reach 2.2 eV, it fell short of all 14 measured coefficients, typically by a third."}, "notes": ["BoltzTraP2 interpolated the bands from 283 k-points that symmetry leaves distinct, and misses further points near the edges by about 1 meV.", "Each mass is that of one parabolic band with as many holes and the same conductivity or Seebeck coefficient.", "The values without an axis are for grains of all orientations side by side.", "While one sign of carrier conducts, the coefficient depends on how the relaxation time changes with energy, and not on its length. The second set of values has scattering in proportion to the density of states, which in doped crystals missed measurements by more, nearly always falling short, and sometimes had the wrong sign.", "Doping only moves the Fermi level in the static crystal's bands, which is crude at 10²¹ per cm³. Phonon drag and polarons are left out, and whether the crystal can be so doped or so heated isn't calculated.", "The remaining notes are on the crystal's structure and ground state.", "The gap in r²SCAN is typically 20 to 30% too narrow, by our tests."], "caution": "Some of these results are doubtful; see the notes after them.", "values": {"net_doping_per_cm3": [1e+18, 1e+19, 1e+20, 1e+21], "seebeck_coefficient_microvolt_per_K": {"300 K": [466, 285, 150, 54], "600 K": [624, 428, 247, 102], "900 K": [698, 501, 308, 140]}, "seebeck_coefficient_with_scattering_by_density_of_states_microvolt_per_K": {"300 K": [323, 148, 61, 25], "600 K": [480, 288, 134, 47], "900 K": [573, 377, 197, 70]}, "seebeck_coefficient_by_axis_microvolt_per_K": {"a": {"300 K": [472, 289, 149, 55], "600 K": [625, 429, 247, 102], "900 K": [699, 501, 309, 141]}, "c": {"300 K": [454, 278, 152, 54], "600 K": [623, 427, 247, 101], "900 K": [698, 500, 308, 140]}}, "conductivity_over_relaxation_time_1e18_per_ohm_m_s": {"300 K": [0.06, 0.58, 5.5, 50], "600 K": [0.054, 0.54, 5.3, 47], "900 K": [0.05, 0.5, 4.9, 44]}, "conductivity_over_relaxation_time_by_axis_1e18_per_ohm_m_s": {"a": {"300 K": [0.057, 0.56, 5.4, 48], "600 K": [0.052, 0.52, 5.1, 46], "900 K": [0.048, 0.48, 4.7, 43]}, "c": {"300 K": [0.067, 0.63, 5.8, 53], "600 K": [0.058, 0.57, 5.6, 50], "900 K": [0.053, 0.53, 5.2, 47]}}, "undoped_seebeck_coefficient_microvolt_per_K": {"900 K": -152}, "undoped_seebeck_coefficient_with_scattering_by_density_of_states_microvolt_per_K": {"900 K": -350}, "undoped_seebeck_coefficient_by_axis_microvolt_per_K": {"a": {"900 K": -194}, "c": {"900 K": -63}}, "undoped_conductivity_over_relaxation_time_1e18_per_ohm_m_s": {"900 K": 0.00061}, "undoped_conductivity_over_relaxation_time_by_axis_1e18_per_ohm_m_s": {"a": {"900 K": 0.00063}, "c": {"900 K": 0.00059}}, "undoped_carriers_of_each_sign_per_cm3": {"900 K": 5200000000000000.0}, "fermi_level_below_the_valence_band_top_eV": {"300 K": [-0.06, 0.01, 0.1, 0.27], "600 K": [-0.2, -0.08, 0.05, 0.25], "900 K": [-0.38, -0.2, -0.01, 0.23]}, "conductivity_mass_in_electron_masses": {"300 K": [0.47, 0.48, 0.51, 0.57], "600 K": [0.52, 0.52, 0.53, 0.6], "900 K": [0.57, 0.57, 0.58, 0.64]}, "seebeck_mass_in_electron_masses": {"300 K": [0.81, 0.9, 1.3, 1.8], "600 K": [1.4, 1.4, 1.5, 1.8], "900 K": [1.6, 1.6, 1.7, 1.9]}, "highest_power_factor_over_relaxation_time_1e10_W_per_m_K2_s": {"300 K": 17, "600 K": 50, "900 K": 87}, "doping_at_that_power_factor_per_cm3": {"300 K": 4e+20, "600 K": 7e+20, "900 K": 1e+21}, "seebeck_coefficient_at_that_power_factor_microvolt_per_K": {"300 K": 84, "600 K": 120, "900 K": 140}, "with_a_coefficient_of_at_least_100_microvolt_per_K": {"highest_power_factor_over_relaxation_time_1e10_W_per_m_K2_s": {"300 K": 16}, "doping_at_that_power_factor_per_cm3": {"300 K": 3e+20}, "seebeck_coefficient_at_that_power_factor_microvolt_per_K": {"300 K": 101}}, "gap_of_these_bands_eV": 1.55}, "structure": {"cell": {"a": 5.377, "c": 10.466}, "sites": [["Zn", "4a", 0, 0, 0], ["Si", "4b", 0, 0, 0.5], ["P", "8d", 0.2668, 0.25, 0.125]], "relaxed_in": "r²SCAN", "starting_structure": "a calculated one from the Open Quantum Materials Database"}, "ground_state": {"method": "r²SCAN", "program": "dft", "energy_above_hull_meV_per_atom": 0, "magnetic_order": "none"}, "notes_on_the_results": {"notes": ["The bands have a gap of 1.55 eV, against a gap of 1.55 eV without spin–orbit coupling.", "Within 0.3 eV of their top, the valence bands have maxima at Γ (one valley), at Γ (one valley, 0.12 eV lower) and at Γ (one valley, 0.16 eV lower).", "The undoped values hang on the gap, and the coefficient above all on the assumption that electrons and holes have the same relaxation time. At 900 K they hold only for a perfect crystal, since a real one's defects can outnumber so few carriers. At 300 and 600 K the gap is too wide for the sums to give them.", "The highest power factor is sought among the dopings of 10¹⁷ to 10²¹ per cm³ that give the coefficient the carriers' own sign, and leave the Fermi level within 0.5 eV of the gap. At 900 K it is still rising at one of those limits. At 300 K its coefficient is under 100 μV/K in size, so the carriers' own conduction of heat would leave a poor thermoelectric."]}, "run_times": {"this_property": ["r²SCAN+SOC single point with band energies, 3 runs (8 atoms, 75 k-points): from 19 s (bands at 107 k-points) to 57 s (bands at 175 k-points) on 16 vCPUs, summing to 97 s.", "r²SCAN+SOC single point with band energies (8 atoms, 75 k-points, bands at 3 k-points): 11 s on 4 vCPUs (AMD EPYC).", "BoltzTraP2, band interpolation and Boltzmann transport (8 atoms, 16 bands, 283 irreducible k-points): 19 s on 4 vCPUs (AMD EPYC).", "BoltzTraP2, band interpolation and search for valleys (8 atoms, 16 bands, 283 irreducible k-points): 21 s on 4 vCPUs (AMD EPYC).", "Together these used 29 vCPU-minutes."]}}